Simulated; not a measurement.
{"formula": "La2MgAs2", "space_group": "P4/mbm", "property": "relaxed structure and formation energy", "method": {"name": "r²SCAN+rVV10", "program": "dft"}, "notes": ["A learned potential took the relaxation's first steps, and DFT finished it. No distortion of lower symmetry was looked for, except any that an order of spins or orbitals brings, so the crystal may be unstable against one.", "The hull is built from a list of measured and predicted phases of these elements, in the same method. Most of those were relaxed by a learned potential and then loosely by DFT, which in a few left the potential's cell as it was.", "The states at the Fermi level are averaged over about 0.1 eV.", "The formation energy is relative to double hcp La, hcp Mg and grey As.", "Our list of phases has no other structure of this formula, so none was compared."], "structure": {"cell": {"a": 7.916, "c": 4.12}, "sites": [["La", "4g", 0.1514, 0.6514, 0], ["Mg", "2b", 0, 0, 0.5], ["As", "4h", 0.341, 0.841, 0.5]], "relaxed_in": "r²SCAN+rVV10", "before_relaxation": {"source": "a calculated one from the Alexandria database", "space_group": "P4/mbm", "cell": {"a": 7.967, "c": 4.126}, "sites": [["La", "4g", 0.1525, 0.6525, 0], ["Mg", "2b", 0, 0, 0.5], ["As", "4h", 0.3425, 0.8425, 0.5]]}}, "values": {"formation_energy_eV_per_atom": -1.342, "energy_above_hull_meV_per_atom": 126, "cohesive_energy_eV_per_atom": 4.62, "band_gap_eV": 0.0, "states_at_fermi_level_per_eV_per_atom": 0.12, "unenhanced_sommerfeld_coefficient_mJ_per_K2_per_mol_of_atoms": 0.29, "density_g_per_cm3": 5.81, "volume_Å3_per_atom": 25.82, "magnetic_order": "none", "dimensions_of_bonding": 3, "is_polar": false, "nearest_neighbours_Å": {"La–As": 2.96, "Mg–As": 2.98}, "neighbours": {"La": "6 As (2 at 2.96 and 4 at 3.21 Å), 1 La at 3.39 Å and 4 Mg at 3.65 Å [LaAs₆ trigonal prism]", "Mg": "4 As at 2.98 Å and 8 La at 3.65 Å", "As": "6 La (2 at 2.96 and 4 at 3.21 Å) and 2 Mg at 2.98 Å"}, "lowest_mixture_of_other_formulas": [{"formula": "LaAs", "space_group": "Fm-3m", "share_of_atoms": 0.8, "formation_energy_eV_per_atom": -1.834, "structure_is_from": "the Materials Project"}, {"formula": "Mg", "share_of_atoms": 0.2}], "energy_above_that_mixture_meV_per_atom": 126}, "notes_on_the_results": {"notes": ["Through its 6 As, La shares faces with 3 La, edges with 6 La and 4 Mg, and corners with 8 La (La–As–La 148°) and 4 Mg. Through its 4 As, Mg shares edges with 8 La, and corners with 8 La and 4 Mg (Mg–As–Mg 140°).", "No lower state came from starting with parallel spins.", "It has no gap, as the valence and conduction bands overlap, by at least 0.36 eV."], "on_the_method": {"known_error": "On compounds with a large volume per atom in our tests, it missed measured formation enthalpies by 0.06 eV per atom and volumes by 1.7% on average. Its competing phases and elements may have used any of our builds. Put on one zero, their energies agreed within 0.13 meV per atom in nine of ten, but about one magnetic run in fifty ended in another state."}}, "run_times": {"relaxation_and_ground_state": ["The learned potential PET-MAD, first guess at the structure, which DFT may not use (10 atoms): 11 s on 4 vCPUs (AMD EPYC).", "r²SCAN+rVV10 single point, 5 runs (10 atoms): from 18 s (160 k-points, light settings) to 40 s (350 k-points) on 4 vCPUs (Intel Xeon), summing to 2.2 min.", "r²SCAN+rVV10 relaxation (10 atoms, 160 k-points, 5 steps): 13 s on 16 vCPUs (Intel Xeon).", "r²SCAN+rVV10 single point with band energies, 2 runs (10 atoms, 180 k-points): 9 s (bands at 108 k-points) and 21 s (bands at 305 k-points) on 16 vCPUs.", "r²SCAN+rVV10 single point with band energies, 2 runs (10 atoms, 180 k-points, bands at 17 k-points): 21 to 24 s each on 4 vCPUs (Intel Xeon).", "Together these used 24 vCPU-minutes."]}}